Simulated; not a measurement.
{"formula": "U3O8", "space_group": "Ama2", "property": "band gap", "method": {"name": "HSE06, without phonons or spin–orbit coupling", "program": "dft", "known_error": "We have no test on such magnets, and in our tests on four magnetic dioxides of actinides HSE06 missed the measured gap by 0.3 eV on average."}, "notes": ["The least direct gap is taken within one spin.", "Spin–orbit coupling, which is left out, splits a partly filled f shell, and may change this gap markedly.", "Coordinates of k are in the reciprocal axes of the conventional cell.", "The remaining notes are on the crystal's structure and ground state.", "The ground state's moments on uranium are the spins alone, without the orbital moments that spin–orbit coupling brings. The real moments on uranium, and their order, may be quite different, or they may vanish.", "r²SCAN+U can choose the wrong magnetic order, or give one to a crystal that really has none.", "With a U, an order of the f orbitals can distort a crystal far more than it really does."], "caution": "The crystal's structure or ground state is in some doubt; see the notes after the results.", "structure": {"cell": {"a": 8.316, "b": 12.002, "c": 6.736}, "sites": [["U", "4b", 0.25, 0.0002, 0], ["U", "4b", 0.25, 0.1719, 0.4707], ["U", "4b", 0.25, 0.3251, 0.9667], ["O", "4a", 0, 0, 0.0057], ["O", "4b", 0.25, 0.0018, 0.3836], ["O", "4b", 0.25, 0.1304, 0.7692], ["O", "4b", 0.25, 0.1712, 0.1525], ["O", "4b", 0.25, 0.3307, 0.6389], ["O", "4b", 0.25, 0.3808, 0.2602], ["O", "8c", 0.016, 0.3219, 0.9625]], "relaxed_in": "r²SCAN+U (U = 1 eV on uranium)", "starting_structure": "a calculated one from the Materials Project"}, "values": {"band_gap_eV": 2.86, "gap_type": "indirect, but nearly direct", "valence_top_at": "Γ", "conduction_bottom_at": "zone-boundary point k = (0, 1, 0)", "least_direct_gap_eV": 2.88, "least_direct_gap_at": "zone-boundary point k = (0, 1, 0)", "band_gap_with_spin_orbit_eV": null, "sizes_of_the_largest_moments_within_atomic_spheres_μB": {"U": 0.87}}, "measured": ["Measured on U3O8 (Amm2): band gap 1.89 eV (film, UV-vis spectroscopy)."], "ground_state": {"method": "r²SCAN+U", "program": "dft", "energy_above_hull_meV_per_atom": 0, "band_gap_eV": 1.44, "band_gap_with_spin_orbit_eV": 1.11, "magnetic_order": "ferrimagnetic", "kind_of_order_is_decided_in_this_method": false}, "notes_on_the_results": {"notes": ["Both edges belong to the spin of the positive moments.", "HSE06 with spin–orbit coupling isn't set up here for magnets. The change that the coupling makes in r²SCAN+U would leave a gap of 2.53 eV, but what it does to this partly filled shell there needn't hold in HSE06.", "The remaining notes are on the crystal's structure and ground state.", "The crystal's relaxation began in space group P-62m with 11 atoms in the primitive cell, and didn't keep that symmetry.", "Its opposed U moments are equal, as in an antiferromagnet, and it counts as ferrimagnetic only because no symmetry relates their sites.", "Against the structure on which the magnetic orders were first compared, the lowest one's relaxation strains the crystal by up to 1.7% and shifts atoms by up to 0.14 Å."]}, "run_times": {"this_property": ["HSE06 single point with band energies, 2 runs (22 atoms, 3×3×3 k-mesh, bands at 7 k-points, spin-polarised): 7.5 to 8.3 min each on 16 vCPUs (Intel Xeon).", "PBEsol+U single point, 2 runs (22 atoms, 10 k-points, spin-polarised): 27 to 37 s each on 4 vCPUs (AMD EPYC).", "PBEsol+U search for the lowest filling of the orbitals (22 atoms, 10 k-points, spin-polarised, light settings): 7.6 min on 4 vCPUs (AMD EPYC).", "Together these used 4.8 vCPU-hours."]}}